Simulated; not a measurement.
{"formula": "C7H5FO2", "space_group": "P2_1/c", "property": "orbital make-up of the electronic states", "method": {"name": "r²SCAN+rVV10, with Löwdin's projections of the states", "program": "our DFT code", "known_error": "In our tests on 61 crystals, our DFT code and VASP agreed within 0.05 eV on a centre and 1 point on a share nine times in ten, but another choice of orbitals often changes a share by 10 to 60% of itself, and typically moves a centre by 0.1 eV, or by 0.3 for an early metal's d and 0.7 for a metal's p."}, "notes": ["Our DFT code projects the states on free atoms' orbitals, made orthogonal by Löwdin's method, and our own script averages over energy, so counts and shares are approximate.", "A shell's centre is the mean energy of the middle 80% of its filled states, over all its element's atoms, and its marks are the means around their 10% and 90% points. Its count includes its share of the bonds, so a formally empty shell has one too.", "Energies are from the valence-band top, and states are counted down to −12 eV. A shell may have gaps between its marks, so its centre is a mean and needn't be a level. Weight in a distant band can pull a mark far out, and the centre too.", "The shares of the highest filled and the lowest empty state are means over any states that are degenerate with them. Those within 0.3 eV can differ, since a flatter band nearby can outweigh that state.", "The rest of the states lies in shells that aren't named, such as most elements' outer s, or in no orbital, as between the atoms.", "The remaining notes are on the crystal's structure and ground state.", "In a crystal of molecules, the gap in r²SCAN+rVV10 was typically 35 to 45% narrower than by G₀W₀ in our tests."], "caution": "Some of these results are doubtful; see the notes after them.", "structure": {"cell": {"a": 6.337, "b": 3.62, "c": 25.312, "beta": 103.29}, "sites": [["C", "4e", 0.0467, 0.4024, 0.3657], ["C", "4e", 0.057, 0.6776, 0.6877], ["C", "4e", 0.0584, 0.6679, 0.5932], ["C", "4e", 0.2646, 0.6736, 0.2], ["C", "4e", 0.2673, 0.6797, 0.104], ["C", "4e", 0.3662, 0.604, 0.1582], ["C", "4e", 0.3721, 0.5982, 0.0591], ["H", "4e", 0.0201, 0.108, 0.9486], ["H", "4e", 0.0246, 0.1242, 0.7798], ["H", "4e", 0.2074, 0.5218, 0.3751], ["H", "4e", 0.3485, 0.6098, 0.2413], ["H", "4e", 0.3469, 0.6588, 0.9827], ["O", "4e", 0.267, 0.7277, 0.0118], ["O", "4e", 0.4579, 0.5795, 0.9349], ["F", "4e", 0.4326, -0.0391, 0.3283]], "relaxed_in": "r²SCAN+rVV10", "starting_structure": "a measured one from the Crystallography Open Database"}, "values": {"filled_shells": {"C 2p": {"electrons_per_atom": 2.7, "centre_eV": -4.48, "lower_mark_eV": -9.3, "upper_mark_eV": -0.4}, "H 1s": {"electrons_per_atom": 0.6, "centre_eV": -5.59, "lower_mark_eV": -10.0, "upper_mark_eV": -2.7}, "O 2p": {"electrons_per_atom": 4.7, "centre_eV": -3.83, "lower_mark_eV": -8.4, "upper_mark_eV": -0.9}, "F 2p": {"electrons_per_atom": 5.3, "centre_eV": -5.46, "lower_mark_eV": -8.8, "upper_mark_eV": -2.6}}, "shares_within_0.3_eV_of_the_valence_band_top_percent": {"C 2p": 88, "F 2p": 8, "O 2p": 3, "the rest": 1}, "shares_within_0.3_eV_of_the_conduction_band_bottom_percent": {"C 2p": 76, "O 2p": 17, "F 2p": 1, "the rest": 5}, "shares_of_the_highest_filled_state_percent": {"C 2p": 95, "O 2p": 3, "F 2p": 1}, "shares_of_the_lowest_empty_state_percent": {"C 2p": 75, "O 2p": 16, "F 2p": 1, "the rest": 7}}, "ground_state": {"method": "r²SCAN+rVV10", "program": "our DFT code", "energy_above_hull_meV_per_atom": 234, "magnetic_order": "none"}, "notes_on_the_results": {"notes": ["What a shell has below the lowest energy that is counted, as in the 2s bands of N, O and F, is left out, so its count can be short. That limit may run through a band here, so the marks and centres of H 1s may depend on it.", "The remaining notes are on the crystal's structure and ground state.", "Its volume ends 8% smaller than in the measured structure from which it began. The calculation leaves out thermal and zero-point expansion."]}, "run_times": {"this_property": ["Our DFT code, r²SCAN+rVV10 single point with density of states (60 atoms, 84 k-points, 405-point k-mesh for the density of states): 64 s on 16 vCPUs (AMD EPYC)."]}}